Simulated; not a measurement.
{"formula": "YMoB4", "space_group": "Pbam", "property": "point defect", "of": {"defect": "Al on B's site", "site": ["B", "4h", 0.2141, 0.8142, 0.5]}, "method": {"name": "HSE06 supercell at one k-point, with the atoms held where r²SCAN left them after a search in PBEsol, and corrected for its size", "program": "VASP 6.6.1, with our DFT code for the band gap and the permittivities, and pydefect 0.10.1 for the correction"}, "notes": ["An electron that might trap itself beside it wasn't sought. Only the nearest neighbours are listed, so longer bonds may be left out.", "The remaining notes are on the crystal's structure and ground state.", "In an intermetallic compound, boride, carbide or silicide of a transition metal, the gap in r²SCAN can be too wide as well as too narrow."], "values": {"host_band_gap_eV": 0.53, "stable_charges": [0], "transition_levels": []}, "structure": {"cell": {"a": 6.024, "b": 11.638, "c": 3.623}, "sites": [["Y", "4g", 0.1272, 0.1496, 0], ["Mo", "4g", 0.1285, 0.417, 0], ["B", "4h", 0.0241, 0.6933, 0.5], ["B", "4h", 0.1138, 0.5473, 0.5], ["B", "4h", 0.1339, 0.9682, 0.5], ["B", "4h", 0.2141, 0.8142, 0.5]], "relaxed_in": "r²SCAN", "starting_structure": "a measured one from the Crystallography Open Database"}, "ground_state": {"method": "r²SCAN", "program": "our DFT code", "energy_above_hull_meV_per_atom": 0, "magnetic_order": "none"}, "notes_on_the_results": {"notes": ["Charges from +2 to −2 were calculated, in a supercell of 96 atoms whose images lie 9.4 Å apart. There, at one mean-value k-point, away from Γ, VASP relaxed 17 defect structures with PBEsol, and then, with r²SCAN, the best at each charge that the defect held. A relaxation stops, often at its first step in the second functional, once it is predicted to gain under 4 meV more in the first or 8 meV in the second, and that gain is counted. One that runs out of steps may have up to 50 meV left. The size correction (after Kumagai and Oba) uses a static permittivity of 29 to 34 by axis, from our DFT code's perturbation theory with r²SCAN. That functional gives this crystal a direct gap of only 0.46 eV, so the permittivity is a rough one, from a coarse k-mesh that avoids the points of high symmetry. Of three sites it is on the one that is lowest at a charge of 0, by 0.37 and 1.43 eV in PBEsol. Its other charges were started only there, and on another site its levels may differ. Of the four sites that B has, only three were calculated.", "VASP then ran HSE06 on two of the defect's structures and on the perfect cell, with the atoms held. Those are the states that were stable in r²SCAN or might become so, and the hybrid hasn't tested any other charge. The valence-band top is the perfect cell's highest level, moved by r²SCAN's step from its k-point to the true top, and the gap of 0.5 eV is HSE06's by our DFT code.", "The defect is neutral at every Fermi level, with no level found in the gap. No positive state was found to be stable in the gap (though the crossing (+1/0) lies only 0.10 eV inside the valence band). No negative state was found to be stable in the gap.", "Counting from the valence-band top, the study from r²SCAN's energies, in the same gap, has no level in the gap.", "At a charge of 0, it has 3 B at 1.99 to 2.08 Å, where B had 3 B at 1.81 to 1.87 Å."], "on_the_method": {"known_error": "This sort of defect wasn't checked systematically, but donors' levels deeper than 0.1 eV were 0.3 eV from measured ones on average, and anion vacancies' 0.5 eV."}}, "run_times": {"this_property": ["Our DFT code, r²SCAN single point (24 atoms, 32 k-points): 6 s on 4 vCPUs (AMD EPYC 9R45).", "Our DFT code, HSE06 single point with band energies (24 atoms, 64 k-points, bands at 6 k-points): 3.3 min on 16 vCPUs (Intel Xeon).", "Our DFT code, r²SCAN single point with band energies (24 atoms, 72 k-points, bands at 4 k-points): 10 s on 4 vCPUs (AMD EPYC).", "Our DFT code, r²SCAN DFPT permittivity and Born charges with their ground state (24 atoms, 30 k-points): 3.0 min on 16 vCPUs (Intel Xeon).", "Our DFT code, r²SCAN DFPT Γ-point phonons with their ground state (24 atoms, 30 k-points): 32 min on 16 vCPUs (Intel Xeon).", "pydefect, finite-size charge corrections, 15 runs: 2 to 3 s each on 4 vCPUs, summing to 37 s.", "Its runs, timed or not, include those on the perfect crystal, and the semilocal search for the defect's structures."]}}